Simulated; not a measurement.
{"formula": "Li2PdCl5", "space_group": "Cmcm", "property": "plasma frequency and Fermi velocity", "method": {"name": "r²SCAN+rVV10", "program": "The DFT code and BoltzTraP2 26.3.1", "known_error": "In our tests on 28 metals, its plasma frequencies missed the measured ones by 13% in the median and were mostly too high, most of all in the magnets Fe and FeSn, at 1.7 and 2.6 times the measured."}, "notes": ["BoltzTraP2 interpolated the bands from 795 irreducible k-points. The sums over the Fermi surface are at 300 K, without spin–orbit coupling. The plasma frequency is Drude's, unscreened. All electrons are taken to have one mean free path λ, which isn't calculated. Correlations that make electrons heavier are left out."], "caution": "Some of these results are doubtful; see the notes after them.", "structure": {"cell": {"a": 5.029, "b": 11.918, "c": 11.44}, "sites": [["Li", "8f", 0, 0.163, 0.0714], ["Pd", "4c", 0, 0.8004, 0.25], ["Cl", "4c", 0, 0.2881, 0.25], ["Cl", "8f", 0, 0.0609, 0.6105], ["Cl", "8f", 0, 0.3322, 0.5968]], "relaxed_in": "r²SCAN+rVV10", "starting_structure": "a calculated one from the Alexandria database"}, "values": {"plasma_frequency_eV": 2.53, "rms_fermi_velocity_1e5_m_per_s": 8.57, "resistivity_times_mean_free_path_1e-16_ohm_m2": 65.8, "lowest_plasma_frequency_eV": 0.13, "highest_plasma_frequency_eV": 4.36, "resistivity_times_mean_free_path_along_best_axis_1e-16_ohm_m2": 22.1, "resistivity_times_mean_free_path_along_worst_axis_1e-16_ohm_m2": null}, "ground_state": {"method": "r²SCAN+rVV10", "program": "dft", "energy_above_hull_meV_per_atom": 37, "magnetic_order": "none"}, "notes_on_the_results": {"notes": ["The plasma frequency is 4.36 eV along a, 0.34 along c and 0.13 along b, with a root mean square of 2.53. On their own k-mesh, these sums have 0.071 states per eV and atom at the Fermi level.", "The resistivity times λ is 22.1 × 10⁻¹⁶ Ω m² along a, 3600 along c and 26000 along b, with a harmonic mean of 65.8. A product of over 999 isn't given as a value, since it is only rough, and the k-mesh's noise can make it far too low.", "A plasma frequency under 0.2 eV may be mostly the k-mesh's noise.", "Its free electrons move almost only along one direction. Such a metal often opens a gap by a Peierls distortion, which needs a larger cell or less symmetry than the relaxation allows.", "The remaining notes are on the crystal's structure and ground state.", "The crystal's strongest bonds, judged by their lengths, formed layers before its relaxation, and now form a three-dimensional network.", "In our runs, under 1% of the halogen-rich crystals that began from a measured structure were metals without moments. So the real crystal may distort, split its valences or take moments, and have a gap, though HSE06 seldom opened one in such a metal's own structure."]}, "run_times": {"this_property": ["r²SCAN+rVV10 single point with band energies, 7 runs (16 atoms, 144 k-points): from 7 s (bands at 56 k-points) to 43 s (bands at 320 k-points) on 16 vCPUs, summing to 2.8 min.", "BoltzTraP2, band interpolation and Boltzmann transport, 4 runs (16 atoms, 3 bands): from 2 s (124 irreducible k-points) to 5 s (795 irreducible k-points) on 4 vCPUs (AMD EPYC), summing to 12 s.", "Together these used 46 vCPU-minutes."]}}